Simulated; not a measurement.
{"formula": "CsMoBr6", "space_group": "C2/c", "property": "band gap", "method": {"name": "HSE06, without phonons or spin–orbit coupling", "program": "dft", "known_error": "In our one test on a magnet of a 4d or 5d metal HSE06's gap was about 2 eV wider than the measured one, and in 44 magnetic insulators of 3d metals it missed by 0.7 eV on average."}, "notes": ["The least direct gap is taken within one spin.", "An atomic sphere holds only a third to three quarters of a 4d or 5d ion's spin.", "Coordinates of k are in the reciprocal axes of the conventional cell.", "The remaining notes are on the crystal's structure and ground state.", "r²SCAN+U+rVV10 can choose the wrong magnetic order, or give one to a crystal that really has none."], "caution": "The crystal's structure or ground state is in some doubt; see the notes after the results.", "values": {"band_gap_eV": 0.92, "gap_type": "indirect", "valence_top_at": "zone-boundary point k = (1, 0, 0)", "conduction_bottom_at": "Γ", "least_direct_gap_eV": 1.01, "least_direct_gap_at": "zone-boundary point k = (1, 0, 0)", "sizes_of_the_largest_moments_within_atomic_spheres_μB": {"Mo": 0.81}}, "structure": {"cell": {"a": 12.406, "b": 6.51, "c": 12.789, "beta": 101.36}, "sites": [["Cs", "4e", 0, 0.0946, 0.25], ["Mo", "4c", 0.25, 0.25, 0], ["Br", "8f", 0.0756, 0.4008, 0.897], ["Br", "8f", 0.1477, 0.0675, 0.536], ["Br", "8f", 0.2124, 0.4155, 0.1674]], "relaxed_in": "r²SCAN+U+rVV10 (U = 2.7 eV on Mo)", "starting_structure": "a calculated one from the Alexandria database"}, "ground_state": {"method": "r²SCAN+U+rVV10", "program": "dft", "energy_above_hull_meV_per_atom": 88, "band_gap_eV": 0.26, "magnetic_order": "ferromagnetic", "kind_of_order_is_decided_in_this_method": false}, "notes_on_the_results": {"notes": ["Both edges belong to the majority spin.", "The remaining notes are on the crystal's structure and ground state.", "The magnetic order is undecided, since the lowest states are too close to rank with confidence.", "The gap depends on the order: in r²SCAN+U+rVV10 and on the same k-points, another state, with opposed spins and no net moment, has a gap that is 0.12 eV wider.", "The gap in r²SCAN+U+rVV10 may be too narrow, but a U on Mo or W can also open a gap in a crystal that is really a metal."]}, "run_times": {"this_property": ["HSE06 single point with band energies, 3 runs (16 atoms, 24 k-points, spin-polarised): from 1.7 min (bands at 3 k-points) to 2.1 min (bands at 5 k-points) on 32 vCPUs (Intel Xeon), summing to 5.8 min.", "PBEsol+U single point, 5 runs (16 atoms, 9 k-points, spin-polarised): 12 to 17 s each on 4 vCPUs (Intel Xeon), summing to 70 s.", "PBEsol+U search for the lowest filling of the orbitals (16 atoms, 9 k-points, spin-polarised, light settings): 3.0 min on 4 vCPUs (Intel Xeon).", "Together these used 3.4 vCPU-hours."]}}